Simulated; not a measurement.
{"formula": "Tl2Mn2VSe4", "space_group": "C2/m", "property": "magnetic ordering temperature, exchange couplings and magnons", "method": {"name": "r²SCAN linear response, with a classical Monte Carlo", "program": "The DFT code and UppASD 6.0.2"}, "notes": ["The spins are turned slightly, with all the electrons free to relax, and the energy is mapped on E = −Σ J e·e over pairs of unit vectors, so a positive J favours parallel spins.", "The magnons are from linear spin-wave theory without anisotropy.", "The Curie–Weiss temperature is much rougher than an ordering temperature, and can have the wrong sign where couplings compete.", "A coupling's neighbours are the number of such pairs that an atom of its first site has, on average.", "The values leave out spin–orbit coupling.", "The remaining notes are on the crystal's structure and ground state.", "With spin–orbit coupling a gap in r²SCAN is usually too narrow, so it needn't be nearer the real one than the gap without.", "r²SCAN can choose the wrong magnetic order, or give one to a crystal that really has none."], "caution": "Some of these results are doubtful; see the notes after them.", "structure": {"cell": {"a": 14.696, "b": 4.008, "c": 7.805, "beta": 107.26}, "sites": [["Tl", "4i", 0.1251, 0, 0.5447], ["Mn", "4i", 0.3289, 0, 0.0295], ["V", "2a", 0, 0, 0], ["Se", "4i", 0.1949, 0, 0.174], ["Se", "4i", 0.4914, 0, 0.2284]], "relaxed_in": "r²SCAN", "starting_structure": "a calculated one from the Alexandria database"}, "values": {"neel_temperature_K": 311, "mean_field_temperature_K": 796, "curie_weiss_temperature_K": -1170, "model_keeps_the_order": true, "magnon_bandwidth_meV": 142, "fastest_magnon_speed_km_per_s": 42, "slowest_magnon_speed_km_per_s": 5.8, "mean_spins_with_what_they_induce_μB": {"Mn": 4.68, "V": 2.76}, "chief_couplings": [{"pair": "Mn–Mn", "distance_Å": 3.0, "neighbours": 2, "spins": "opposed", "J_meV": -90.3}, {"pair": "Mn–Mn", "distance_Å": 4.01, "neighbours": 2, "spins": "parallel", "J_meV": -30.5}, {"pair": "Mn–Mn", "distance_Å": 5.18, "neighbours": 1, "spins": "parallel", "J_meV": -3.4}, {"pair": "Mn–Mn", "distance_Å": 6.55, "neighbours": 2, "spins": "parallel", "J_meV": 3.0}, {"pair": "Mn–Mn", "distance_Å": 8.57, "neighbours": 2, "spins": "parallel", "J_meV": -0.7}, {"pair": "Mn–Mn", "distance_Å": 8.57, "neighbours": 2, "spins": "opposed", "J_meV": -0.3}, {"pair": "Mn–V", "distance_Å": 3.28, "neighbours": 2, "spins": "opposed", "J_meV": -46.2}, {"pair": "V–V", "distance_Å": 4.01, "neighbours": 2, "spins": "parallel", "J_meV": 4.1}]}, "ground_state": {"method": "r²SCAN", "program": "dft", "energy_above_hull_meV_per_atom": 16, "magnetic_order": "antiferromagnetic"}, "notes_on_the_results": {"notes": ["In this calculation it is an insulator.", "All of one atom's couplings add up to: Mn +215, V +187 meV. In such a sum each counts as positive where it favours this order. The model fades them out between 7 and 14 Å, and each sum is of the faded ones, though the chief couplings are given whole. In the model, parallel spins lie 246 meV per spin above this order, with the structure held.", "In the model this order is stable against every small turn, so no spiral, canting or other order lies lower.", "In one direction its order has next to no stiffness, since its layers or chains are hardly coupled or since couplings cancel, and a lone layer or chain of such spins never quite orders. So the Monte Carlo's figure is only an estimate: the temperature at which the order spreads across the finite sample that was simulated, or across one of its layers. Whether and where the real crystal orders would depend on its anisotropy and on quantum fluctuations, which are left out.", "The response is on a k-mesh of 48 points, with a smearing of 0.05 eV.", "With the same couplings, quantum spins that all had one S would have mean-field and Curie–Weiss temperatures (S + 1)/S times as large as these classical ones. But the model's moments differ in size, and if the real spins do too, no such factor holds.", "For Cr, Mn, Fe and Ni, r²SCAN's couplings are usually too strong (judging by Alaei et al., arXiv:2504.15764). Classical spins order too low, which partly hides that in the temperature.", "The remaining notes are on the crystal's structure and ground state.", "The ground state's band edges weren't searched for again with spin–orbit coupling, so its gap with that may be too wide.", "Without a U, the gap in r²SCAN of a compound with moments on an open d shell can be several times too narrow."]}, "run_times": {"this_property": ["r²SCAN single point (18 atoms, 48 k-points, spin-polarised, light settings): 16 s on 16 vCPUs (Intel Xeon).", "r²SCAN single point with exchange couplings (18 atoms, 48 k-points, spin-polarised): 9.4 min on 16 vCPUs (Intel Xeon).", "UppASD, classical Heisenberg Monte Carlo temperature scan with the model's ground state and spin waves (6 spins and 464 couplings per cell, supercells of some thousands of spins): 3.9 min on 2 vCPUs (AMD EPYC).", "Together these used 2.7 vCPU-hours."]}}